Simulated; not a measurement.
{"formula": "Ca2NiIr3Ge4", "space_group": "P-4m2", "property": "relaxed structure and formation energy", "method": {"name": "r²SCAN", "program": "dft", "known_error": "On magnetic metals in our tests, it missed measured formation enthalpies by 0.08 eV per atom and volumes by 2% on average. Its competing phases and elements may have used any of our builds. Put on one zero, their energies agreed within 0.13 meV per atom in nine of ten, but about one magnetic run in fifty ended in another state."}, "notes": ["A learned potential took the relaxation's first steps, and DFT finished it. No distortion of lower symmetry was looked for, except any that an order of spins or orbitals brings, so the crystal may be unstable against one.", "The values with spin–orbit coupling rest on a further run, with no atom moved and the spins started along c. All the others leave it out.", "The hull is built from a list of measured and predicted phases of these elements, in the same method. Most of those were relaxed by a learned potential and then loosely by DFT, which in a few left the potential's cell as it was.", "In our tests the cohesive energies of 22 transition metals missed by 0.4 eV per atom on average, and a compound carries its elements' errors in proportion.", "The states at the Fermi level are averaged over about 0.1 eV.", "A label such as Ir1 counts that element's sites, in the structure's order.", "The formation energy is relative to fcc Ca, ferromagnetic fcc Ni, fcc Ir and diamond Ge.", "Our list of phases has no other structure of this formula, so none was compared."], "caution": "Some of these results are doubtful; see the notes after them.", "structure": {"cell": {"a": 4.165, "c": 10.195}, "sites": [["Ca", "2g", 0, 0.5, 0.2481], ["Ni", "1a", 0, 0, 0], ["Ir", "1b", 0.5, 0.5, 0], ["Ir", "2g", 0, 0.5, 0.6316], ["Ge", "1c", 0.5, 0.5, 0.5], ["Ge", "1d", 0, 0, 0.5], ["Ge", "2g", 0, 0.5, 0.8738]], "relaxed_in": "r²SCAN", "before_relaxation": {"source": "a calculated one from the Alexandria database", "space_group": "P-4m2", "cell": {"a": 4.211, "c": 10.258}, "sites": [["Ca", "2g", 0, 0.5, 0.2484], ["Ni", "1a", 0, 0, 0], ["Ir", "1b", 0.5, 0.5, 0], ["Ir", "2g", 0, 0.5, 0.631], ["Ge", "1c", 0.5, 0.5, 0.5], ["Ge", "1d", 0, 0, 0.5], ["Ge", "2g", 0, 0.5, 0.8736]]}}, "values": {"formation_energy_eV_per_atom": -0.623, "energy_above_hull_meV_per_atom": 69, "cohesive_energy_eV_per_atom": 5.19, "band_gap_eV": 0.0, "states_at_fermi_level_per_eV_per_atom": 0.56, "unenhanced_sommerfeld_coefficient_mJ_per_K2_per_mol_of_atoms": 1.31, "density_g_per_cm3": 9.45, "volume_Å3_per_atom": 17.68, "magnetic_order": "ferromagnetic", "kind_of_order_is_decided_in_this_method": false, "net_moment_μB_per_formula_unit": 0.48, "formation_energy_with_spin_orbit_eV_per_atom": -0.613, "band_gap_with_spin_orbit_eV": 0.0, "dimensions_of_bonding": 3, "is_polar": false, "nearest_neighbours_Å": {"Ir–Ge": 2.45, "Ni–Ge": 2.45, "Ca–Ir": 3.19}, "neighbours": {"Ca": "6 Ir (4 at 3.19 and 2 at 3.28 Å), 8 Ge (4 at 3.20 and 4 at 3.31 Å) and 2 Ni at 3.28 Å [1 more Ge at 3.82 Å]", "Ni": "4 Ge at 2.45 Å, 4 Ir at 2.94 Å and 4 Ca at 3.28 Å", "Ir1": "4 Ge at 2.45 Å, 4 Ni at 2.94 Å and 4 Ca at 3.28 Å", "Ir2": "5 Ge (1 at 2.47 and 4 at 2.48 Å) and 4 Ca at 3.19 Å", "Ge1 and Ge2": "4 Ir at 2.48 Å, 4 Ge at 2.94 Å and 4 Ca at 3.31 Å [distorted cuboctahedron]", "Ge3": "2 Ni at 2.45 Å, 3 Ir (2 at 2.45 and 1 at 2.47 Å) and 4 Ca at 3.20 Å [1 more Ca at 3.82 Å]"}, "shortest_distances_of_other_pairs_Å": {"Ir–Ir": 3.98}, "lowest_mixture_of_other_formulas": [{"formula": "CaIr2Ge2", "space_group": "I4/mmm", "share_of_atoms": 0.75, "formation_energy_eV_per_atom": -0.736, "structure_is_from": "the Materials Project"}, {"formula": "CaNi2Ge2", "space_group": "I4/mmm", "share_of_atoms": 0.25, "formation_energy_eV_per_atom": -0.557, "structure_is_from": "the Materials Project"}], "energy_above_that_mixture_meV_per_atom": 69}, "notes_on_the_results": {"notes": ["The magnetic order is undecided, since the lowest states are too close to rank with confidence. DFT often gives a metal weak moments that the real one lacks, so this one's may not be real.", "Its states at the Fermi level have no value with spin–orbit coupling, since the ground state and the further runs with it and without it don't all have the same net moment, which may or may not be the coupling's doing."]}, "run_times": {"relaxation_and_ground_state": ["The learned potential PET-OMat, first guess at the structure, which DFT may not use (10 atoms): 9 s on 4 vCPUs (AMD EPYC).", "r²SCAN single point, 8 runs (10 atoms): from 12 s (196 k-points, light settings) to 55 s (486 k-points, spin-polarised) on 4 vCPUs (AMD EPYC), summing to 3.8 min.", "r²SCAN single point, 6 runs (spin-polarised): from 20 s (20 atoms, 98 k-points, light settings) to 59 s (40 atoms, 50 k-points, light settings) on 16 vCPUs (AMD EPYC), summing to 3.3 min.", "r²SCAN relaxation (10 atoms, 256 k-points, spin-polarised, 5 steps): 16 s on 16 vCPUs (AMD EPYC).", "r²SCAN single point, 2 runs (20 atoms, spin-polarised, light settings): 50 s (108 k-points) and 68 s (128 k-points) on 16 vCPUs.", "r²SCAN single point with band energies (10 atoms, 576 k-points, bands at 126 k-points, spin-polarised): 39 s on 16 vCPUs (AMD EPYC).", "r²SCAN single point with density of states (10 atoms, 147 k-points, 1,176-point k-mesh for the density of states, spin-polarised): 24 s on 16 vCPUs (AMD EPYC).", "r²SCAN+SOC single point with density of states (10 atoms, 147 k-points, 1,176-point k-mesh for the density of states): 53 s on 16 vCPUs (AMD EPYC).", "Together these used 2.3 vCPU-hours."]}}